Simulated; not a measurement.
{"formula": "Rb3Ce2HoS6", "space_group": "C2/m", "property": "band gap", "method": {"name": "HSE06, without phonons or spin–orbit coupling", "program": "our DFT code", "known_error": "We have no test on such magnets, and in our tests on 44 magnetic insulators of 3d metals HSE06 missed the measured gap by 0.7 eV on average."}, "notes": ["The least direct gap is taken within one spin.", "Real 4f levels can lie within the gap, and absorb light below it.", "Coordinates of k are in the reciprocal axes of the conventional cell.", "The remaining notes are on the crystal's structure and ground state.", "Ho is calculated as trivalent, with its 4f electrons held in the core, so their moment and levels are left out. Its PAW file is pslibrary's, regenerated with an added f projector that was set by agreement with VASP.", "r²SCAN leaves the 4f electron of trivalent Ce at the Fermi level, which can make an insulator a metal. A partly filled 4f shell has several states in r²SCAN, and a calculation can end in one that is up to 0.1 eV per atom above the lowest.", "r²SCAN+rVV10 can choose the wrong magnetic order, or give one to a crystal that really has none."], "caution": "The crystal's structure or ground state is in some doubt; see the notes after the results.", "values": {"band_gap_eV": 2.94, "gap_type": "indirect, but nearly direct", "valence_top_at": "Γ", "conduction_bottom_at": "zone-boundary point k = (0, 1, 0)", "least_direct_gap_eV": 2.97, "least_direct_gap_at": "zone-boundary point k = (0, 1, 0)"}, "structure": {"cell": {"a": 7.218, "b": 12.501, "c": 7.976, "beta": 107.56}, "sites": [["Rb", "2a", 0, 0, 0], ["Rb", "4g", 0, 0.3318, 0], ["Ce", "4h", 0, 0.1665, 0.5], ["Ho", "2d", 0, 0.5, 0.5], ["S", "4i", 0.2439, 0, 0.6972], ["S", "8j", 0.2266, 0.339, 0.6966]], "relaxed_in": "r²SCAN+rVV10", "starting_structure": "a calculated one from the Alexandria database"}, "ground_state": {"method": "r²SCAN+rVV10", "program": "our DFT code", "energy_above_hull_meV_per_atom": 6, "band_gap_eV": 0.76, "magnetic_order_without_the_4f_moments_of_Ho": "ferromagnetic", "kind_of_order_is_decided_in_this_method": false}, "notes_on_the_results": {"notes": ["Both edges belong to the majority spin.", "The remaining notes are on the crystal's structure and ground state.", "The magnetic order is undecided, since the lowest states are too close to rank with confidence.", "The gap depends on the order: in r²SCAN+rVV10 and on the same k-points, another state, with opposed spins and no net moment, has a gap that is 0.10 eV wider."]}, "run_times": {"this_property": ["Our DFT code, HSE06 single point with band energies (12 atoms, 3×3×3 k-mesh, bands at 5 k-points, spin-polarised): 3.5 min on 16 vCPUs (Intel Xeon)."]}}